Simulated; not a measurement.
{"formula": "MgMn2(PO4)2", "space_group": "P-1", "property": "magnetic ground state among collinear orders", "method": {"name": "r²SCAN+U (U = 1.7 eV on Mn)", "program": "dft", "known_error": "On oxides and halides with a U in our tests, it told rightly whether a magnet has a net moment or is an antiferromagnet in 158 of 184, missed measured ordered moments by 0.3 μB on average, and gave an order to 10 of 11 that really have none. Its competing phases and elements may have used any of our builds. Put on one zero, their energies agreed within 0.13 meV per atom in nine of ten, but about one magnetic run in fifty ended in another state."}, "notes": ["The moments are spins alone, and a site's is that within a sphere whose radius is about 0.4 of its atom's shortest bond.", "A label such as O2 counts that element's sites, in the structure's order.", "In our tests on oxides of divalent Mn or Ni, the gap in r²SCAN with a U was mostly too narrow, by up to 1.8 eV."], "caution": "Some of these results are doubtful; see the notes after them.", "structure": {"cell": {"a": 4.767, "b": 5.532, "c": 6.329, "alpha": 89.61, "beta": 83.91, "gamma": 71.16}, "sites": [["Mg", "1a", 0, 0, 0], ["Mn", "2i", 0.2734, 0.408, 0.2976], ["P", "2i", 0.3763, 0.2118, 0.7881], ["O", "2i", 0.1938, 0.2685, 0.0097], ["O", "2i", 0.2223, 0.4193, 0.6342], ["O", "2i", 0.3093, 0.7719, 0.1966], ["O", "2i", 0.3638, 0.9474, 0.7254]], "relaxed_in": "r²SCAN+U (U = 1.7 eV on Mn)", "starting_structure": "a calculated one from the Materials Project"}, "values": {"magnetic_order": "antiferromagnetic", "kind_of_order_is_decided_in_this_method": true, "net_moment_μB_per_formula_unit": 0.0, "site_moments_μB": {"Mn": [4.21, -4.21], "O2": [0.03, -0.03]}, "list_of_orders": [{"order": "the ground state's order (spins opposed in none of the Mn–Mn pairs at 3.36 Å, all at 3.86 Å, none at 4.42 Å and none at 5.13 Å)", "energy_meV_per_magnetic_atom": -3.8}, {"order": "spins opposed in none of the Mn–Mn pairs at 3.36 Å, all at 3.86 Å, all at 4.42 Å and all at 5.13 Å", "energy_meV_per_magnetic_atom": -2.9}, {"order": "spins opposed in none of the Mn–Mn pairs at 3.36 Å, none at 3.86 Å, all at 4.42 Å and none at 5.13 Å", "energy_meV_per_magnetic_atom": -2.8}, {"order": "spins opposed in none of the Mn–Mn pairs at 3.36 Å, none at 3.86 Å, none at 4.42 Å and all at 5.13 Å", "energy_meV_per_magnetic_atom": -2.6}, {"order": "spins opposed in all of the Mn–Mn pairs at 3.36 Å, none at 3.86 Å, none at 4.42 Å and all at 5.13 Å", "energy_meV_per_magnetic_atom": -2.1}, {"order": "parallel spins", "energy_meV_per_magnetic_atom": 0}]}, "ground_state": {"method": "r²SCAN+U", "program": "dft", "energy_above_hull_meV_per_atom": 33}, "notes_on_the_results": {"notes": ["By their coarse meshes of k-points, the list's energies can be several meV off.", "Learned potentials relaxed some other structures of this formula and put them higher, and DFT didn't calculate them, so one may still be lower.", "Spins are parallel out to 3.36 Å, and opposed in all of the Mn–Mn pairs at 3.86 Å and in none at 4.42 Å. The spins form alternating (111) layers, 3.6 Å apart.", "This is the lowest state found from 16 collinear starts. The list's distances and energies, per Mn, are from rougher runs with fewer k-points, on the structure relaxed from parallel spins. With the full k-points, and relaxed only where that promised a gain, this state lies 3.8 meV per Mn below parallel spins. Relaxing this order promised next to no gain, so its structure is the one to which the parallel start relaxed. The list leaves out further states, from −2.0 up."]}}